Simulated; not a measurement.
{"formula": "C3H8N2O6Zn", "space_group": "P2_12_12_1", "property": "spin–orbit splittings at the band edges", "method": {"name": "r²SCAN with spin–orbit coupling", "program": "dft", "known_error": "In our tests on 11 semiconductors with no atom heavier than tellurium, r²SCAN's split-off energies were typically 5% under the measured ones (in Carrier and Wei, arXiv:cond-mat/0403409), while its gaps are usually too narrow, and its spin splittings have had only one test against measurement (Sakano et al., arXiv:1205.3005)."}, "notes": ["The bands, and so the gap, were made self-consistent with spin–orbit coupling, with no atom moved.", "Coordinates of k are in the reciprocal axes of the conventional cell.", "The remaining notes are on the crystal's structure and ground state.", "The gap in r²SCAN+rVV10 is typically 20 to 30% too narrow, by our tests."], "values": {"r²SCAN_gap_without_the_coupling_eV": 4.82, "r²SCAN_gap_with_the_coupling_eV": 4.81, "valence_top_at": "near k = (0, 0.25, 0)", "conduction_bottom_at": "zone-boundary point k = (0.5, 0, 0.5)", "valence_spin_splitting_meV": 1, "conduction_spin_splitting_meV": 0}, "structure": {"cell": {"a": 7.208, "b": 7.928, "c": 13.786}, "sites": [["N", "4a", 0.1865, 0.213, 0.0396], ["N", "4a", 0.2323, 0.6845, 0.4639], ["H", "4a", 0.0031, 0.3273, 0.4908], ["H", "4a", 0.0086, 0.9885, 0.7179], ["H", "4a", 0.0238, 0.9233, 0.3062], ["H", "4a", 0.0877, 0.6894, 0.4612], ["H", "4a", 0.2324, 0.2651, 0.1028], ["H", "4a", 0.212, 0.2795, 0.8976], ["H", "4a", 0.2447, 0.0956, 0.0365], ["H", "4a", 0.225, 0.4377, 0.9796], ["Zn", "4a", 0.2394, 0.2828, 0.6642], ["C", "4a", 0.0001, 0.9807, 0.2341], ["C", "4a", 0.0097, 0.0581, 0.7869], ["C", "4a", 0.0102, 0.6916, 0.9942], ["O", "4a", 0.0733, 0.4959, 0.6415], ["O", "4a", 0.0824, 0.1282, 0.5736], ["O", "4a", 0.0854, 0.9217, 0.1627], ["O", "4a", 0.0945, 0.1973, 0.7889], ["O", "4a", 0.1109, 0.6022, 0.2719], ["O", "4a", 0.1194, 0.6071, 0.0468]], "relaxed_in": "r²SCAN+rVV10", "starting_structure": "a measured one from the Crystallography Open Database"}, "ground_state": {"method": "r²SCAN+rVV10", "program": "dft", "energy_above_hull_meV_per_atom": 173, "magnetic_order": "none"}, "notes_on_the_results": {"notes": ["Without the coupling, neither edge is a threefold level that lies clear of the other bands, so no split-off energy is given.", "Spins at the valence edge: the band's two branches lie within 1 meV of each other. The edge lies 0.198 Å⁻¹ from Γ, where time reversal makes them meet, and 45 meV higher than the band there. That is more than the splitting, so the edge has been moved by something else, and no linear coefficient describes it.", "Spins at the conduction edge: the band's two branches lie within 1 meV of each other. At the zone-boundary point k = (0.5, 0, 0.5) the level is fourfold, or nearly, so no one linear coefficient describes it."]}, "run_times": {"this_property": ["r²SCAN single point, 2 runs (80 atoms): 14 s (18 k-points) and 21 s (48 k-points) on 16 vCPUs (AMD EPYC).", "r²SCAN single point with band energies, 2 runs (80 atoms, 18 k-points): 26 s (bands at 26 k-points) and 46 s (bands at 37 k-points) on 16 vCPUs.", "r²SCAN+SOC single point with band energies (80 atoms, 18 k-points, with a search for the band edges over many further k-points): 5.7 min on 16 vCPUs (AMD EPYC).", "Together these used 2.0 vCPU-hours."]}}